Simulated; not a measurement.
{"formula": "Nb5Bi4", "space_group": "I4/m", "property": "plasma frequency and Fermi velocity", "method": {"name": "r²SCAN", "program": "The DFT code and BoltzTraP2 26.3.1", "known_error": "In our tests on 28 metals, its plasma frequencies missed the measured ones by 13% in the median and were mostly too high, most of all in the magnets Fe and FeSn, at 1.7 and 2.6 times the measured."}, "notes": ["BoltzTraP2 interpolated the bands from 1076 irreducible k-points. The sums over the Fermi surface are at 300 K, without spin–orbit coupling. The plasma frequency is Drude's, unscreened. All electrons are taken to have one mean free path λ, which isn't calculated. Correlations that make electrons heavier are left out."], "structure": {"cell": {"a": 10.603, "c": 3.673}, "sites": [["Nb", "2a", 0, 0, 0], ["Nb", "8h", 0.3178, 0.3798, 0], ["Bi", "8h", 0.0575, 0.2948, 0]], "relaxed_in": "r²SCAN", "starting_structure": "a calculated one from the Alexandria database"}, "values": {"plasma_frequency_eV": 2.54, "rms_fermi_velocity_1e5_m_per_s": 3.47, "resistivity_times_mean_free_path_1e-16_ohm_m2": 27.7, "lowest_plasma_frequency_eV": 2.53, "highest_plasma_frequency_eV": 2.55, "resistivity_times_mean_free_path_along_best_axis_1e-16_ohm_m2": 24.8, "resistivity_times_mean_free_path_along_worst_axis_1e-16_ohm_m2": 29.5}, "ground_state": {"method": "r²SCAN", "program": "dft", "energy_above_hull_meV_per_atom": 20, "magnetic_order": "none"}, "notes_on_the_results": {"notes": ["The plasma frequency is 2.53 eV in the ab plane and 2.55 along c, with a root mean square of 2.54. On their own k-mesh, these sums have 0.47 states per eV and atom at the Fermi level.", "The resistivity times λ is 29.5 × 10⁻¹⁶ Ω m² in the ab plane and 24.8 along c, with a harmonic mean of 27.7."]}, "run_times": {"this_property": ["r²SCAN single point with band energies (9 atoms, 324 k-points, bands at 56 k-points): 21 s on 4 vCPUs (AMD EPYC).", "r²SCAN single point with band energies, 6 runs (9 atoms, 324 k-points): from 12 s (bands at 143 k-points) to 30 s (bands at 1,076 k-points) on 16 vCPUs (AMD EPYC), summing to 1.9 min.", "BoltzTraP2, band interpolation and Boltzmann transport, 4 runs (9 atoms, 5 bands): from 4 s (56 irreducible k-points) to 6 s (1,076 irreducible k-points) on 4 vCPUs (Intel Xeon), summing to 18 s.", "Together these used 32 vCPU-minutes."]}}